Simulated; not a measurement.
{"formula": "Ba6PoO8", "space_group": "Fm-3m", "property": "refractive index and optical absorption", "method": {"name": "r²SCAN by independent particles, moved to HSE06's gap, without excitons, local fields, phonons or spin–orbit coupling", "program": "dft", "known_error": "In our tests on 54 crystals with direct gaps over 1.2 eV, it missed the refractive index measured below the gap by 3% on average, while Abbe numbers were about a quarter too high, and absorption near the edge was often only half the measured."}, "notes": ["If p, d or f levels of Po form a band edge, spin–orbit coupling mixes them, which can brighten a weak or forbidden transition, though not one that parity forbids.", "The onsets share the error of HSE06's gap. In our tests on 150 semiconductors to which it gave 1 to 4 eV, HSE06 missed the measured gap by 0.3 eV on average, and was up to about 1 eV too narrow in ionic ones.", "The remaining notes are on the crystal's structure and ground state.", "Nearly all the compounds of Po from which the hull is built are copies of like elements' compounds, so a missing competing phase is likelier than usual."], "caution": "The crystal's structure or ground state is in some doubt; see the notes after the results.", "values": {"refractive_index_at_long_wavelengths": 2.01, "electronic_permittivity": 4.05, "refractive_index_at_589_nm": 2.09, "abbe_number": 17, "onset_of_direct_absorption_at_1_per_μm_eV": 3.84, "onset_above_band_gap_eV": 0.61, "onset_of_direct_absorption_at_10_per_μm_eV": 3.88, "direct_absorption_at_589_nm_per_μm": 0, "efficiency_of_an_ideal_solar_cell_0.5_μm_thick_by_direct_absorption_percent": 0.2}, "structure": {"cell": {"a": 10.892}, "sites": [["Ba", "24d", 0, 0.25, 0.25], ["Po", "4a", 0, 0, 0], ["O", "8c", 0.25, 0.25, 0.25], ["O", "24e", 0.2111, 0, 0]], "relaxed_in": "r²SCAN", "starting_structure": "a guess, made by putting other elements into another crystal's structure, with its cell estimated from like compounds, by learned potentials and a fit to DFT's volumes"}, "ground_state": {"method": "r²SCAN", "program": "dft", "energy_above_hull_meV_per_atom": 7, "magnetic_order": "none"}, "notes_on_the_results": {"notes": ["Every transition is moved up by 0.67 eV, which makes the least direct gap 3.54 eV, as in HSE06. The band gap in HSE06 is 3.23 eV, and without phonons nothing is absorbed between the two.", "The transition across r²SCAN's least direct gap, at X, is forbidden or nearly so: its Kane energy 2|p|²/m is under 0.01 eV. The first transition at that point whose mean Kane energy is 1 eV or more lies 0.99 eV higher.", "Direct absorption that is under 1 per μm, but can still matter in a thick piece, begins at the least direct gap of 3.54 eV.", "Up to 11 eV, the mean ε₂, smoothed by 0.1 eV, has peaks of 4.4 at 4.1 eV, 2.6 at 5.3 eV, 5.9 at 6.9 eV and 4.4 at 9.7 eV.", "The remaining notes are on the crystal's structure and ground state.", "Spin–orbit coupling narrows the gap in r²SCAN little, if at all. In our tests on such compounds of Pb, Bi or Po, that gap was typically 20 to 30% narrower than HSE06's, which may itself be too wide."]}, "run_times": {"this_property": ["HSE06 single point with band energies, 2 runs (15 atoms, 3×3×3 k-mesh): 14 s (bands at 3 k-points) and 22 s (bands at 1 k-point) on 16 vCPUs.", "r²SCAN single point with independent-particle optics, 2 runs (15 atoms, 4×4×4 k-mesh): 12 s (1 k-point for the optics, 59 empty bands) and 5.7 min (92 empty bands, k·p interpolation between the k-points) on 4 vCPUs (AMD EPYC).", "Together these used 33 vCPU-minutes."]}}